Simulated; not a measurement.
{"formula": "Y2Nb2Ge2C", "space_group": "I4/mmm", "property": "orbital make-up of the electronic states", "method": {"name": "r²SCAN, with Löwdin's projections of the states", "program": "our DFT code", "known_error": "In our tests on 61 crystals, our DFT code and VASP agreed within 0.05 eV on a centre and 1 point on a share nine times in ten, but another choice of orbitals often changes a share by 10 to 60% of itself, and typically moves a centre by 0.1 eV, or by 0.3 for an early metal's d and 0.7 for a metal's p."}, "notes": ["Our DFT code projects the states on free atoms' orbitals, made orthogonal by Löwdin's method, and our own script averages over energy, so counts and shares are approximate.", "A shell's centre is the mean energy of the middle 80% of its filled states, over all its element's atoms, and its marks are the means around their 10% and 90% points. Its count includes its share of the bonds, so a formally empty shell has one too.", "Energies are from the Fermi level, and states are counted down to −17 eV. A shell may have gaps between its marks, so its centre is a mean and needn't be a level. Weight in a distant band can pull a mark far out, and the centre too.", "Densities of states are of both spins, and are converged to about 5%, except beside narrow peaks and in dips. Those at the Fermi level are averaged over about 0.1 eV, so beside a steep edge they take in its tail.", "The rest of the states lies in shells that aren't named, such as most elements' outer s, or in no orbital, as between the atoms. Most metals' empty p shells aren't projected on, so their neighbours' counts and shares take in part of that weight.", "The d shell of Y is wide enough to take in part of the neighbours' states, so its weight in the filled states and at the Fermi level can be too high."], "caution": "The crystal's structure or ground state is in some doubt; see the notes after the results.", "values": {"filled_shells": {"Y 4d": {"electrons_per_atom": 2.0, "centre_eV": -2.38, "lower_mark_eV": null, "upper_mark_eV": -0.3}, "Nb 4d": {"electrons_per_atom": 4.1, "centre_eV": -2.82, "lower_mark_eV": null, "upper_mark_eV": -0.5}, "Ge 4s": {"electrons_per_atom": 1.3, "centre_eV": -8.93, "lower_mark_eV": -9.4, "upper_mark_eV": -7.0}, "Ge 4p": {"electrons_per_atom": 3.1, "centre_eV": -2.73, "lower_mark_eV": -4.3, "upper_mark_eV": -1.5}, "C 2p": {"electrons_per_atom": 3.2, "centre_eV": -4.02, "lower_mark_eV": -5.5, "upper_mark_eV": -2.2}}, "states_at_the_fermi_level_per_eV_per_atom": 0.52, "mean_states_per_eV_per_atom_in_ranges_from_the_fermi_level": {"−1.5 to 0 eV": 0.45, "−0.3 to 0 eV": 0.48, "0 to 0.3 eV": 0.67, "0 to 1.5 eV": 0.59}, "shares_at_the_fermi_level_percent": {"Y 4d": 43, "Nb 4d": 40, "Ge 4p": 8, "C 2p": 4, "Ge 4s": 1, "the rest": 5}, "states_at_the_fermi_level_per_eV_per_atom_of_its_element": {"Y 4d": 0.78, "Nb 4d": 0.73, "Ge 4s": 0.01, "Ge 4p": 0.14, "C 2p": 0.15}}, "structure": {"cell": {"a": 4.249, "c": 15.085}, "sites": [["Y", "4e", 0, 0, 0.1662], ["Nb", "4c", 0, 0.5, 0], ["Ge", "4e", 0, 0, 0.3715], ["C", "2a", 0, 0, 0]], "relaxed_in": "r²SCAN", "starting_structure": "a calculated one from the Alexandria database"}, "ground_state": {"method": "r²SCAN", "program": "our DFT code", "energy_above_hull_meV_per_atom": 109, "magnetic_order": "ferromagnetic", "kind_of_order_is_decided_in_this_method": false}, "notes_on_the_results": {"notes": ["Part of Y 4d lies far down, among the s bands, which pull its lower mark down to −7.4 eV, so that isn't given as a value.", "Part of Nb 4d lies far down, among the s bands, which pull its lower mark down to −7.3 eV, so that isn't given as a value.", "Within 1.5 eV of the Fermi level the density of states, per eV and atom and averaged over about 0.1 eV, is highest (0.90) at −0.80 eV. It stays above half of that from −0.97 to +0.83 eV. Within 1.5 eV of the Fermi level it is lowest (0.17) at −1.30 eV.", "The remaining notes are on the crystal's structure and ground state.", "The magnetic order is undecided, since a rougher run with opposed spins, which are slight within the atomic spheres, ended near or below parallel spins and wasn't followed up. DFT often gives a metal weak moments that the real one lacks, so this one's may not be real."]}, "run_times": {"this_property": ["Our DFT code, r²SCAN single point with density of states (7 atoms, 9×9×9 k-mesh, 16×16×16 k-mesh for the density of states, spin-polarised): 69 s on 16 vCPUs (Intel Xeon)."]}}